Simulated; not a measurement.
{"material": "amorphous B₀.₆Ga₀.₄O₁.₅ on monolayer MoS₂", "family": "amorphous insulators on monolayer channels", "design": {"channel": "MoS2", "host": "B", "guest": "Ga", "share": 0.4, "nitrogen": 0}, "what": "one periodic stack of amorphous B₀.₆Ga₀.₄O₁.₅ and monolayer MoS₂, with two interfaces", "formula": "Ga23Mo12B35H8O91S24", "method": "A stack is periodic, with one perfect trigonal prismatic sheet of 12 formula units between the two faces of a film of the insulator. The film was melted and quenched alone by the learned potential PET-MAD, with every mass set to 25 u, and four hydrogens on each face, which extra anions balance (two H₂O in an oxide). Restraints kept it within 21 Å, the anions apart, and each hydrogen on an anion near its face. That potential, with D3's dispersion, laid the sheet on the film and set the stack's height. Then r²SCAN+rVV10 relaxed its atoms for up to about eight steps at Γ, and r²SCAN at one other k-point lined up the sheet and the film's middle by the potentials at their atoms. The insulator's edges are medians over 6 cells of the glass alone, which PET-MAD quenched and r²SCAN relaxed. They are from PBE0 with 1/ε∞ of exact exchange, in one snapshot of PET-MAD's zero-point and 300 K vibrations. The sheet is cut from the 2H crystal, as r²SCAN+rVV10 relaxes that. Its edges are the free sheet's in HSE06, each moved as spin–orbit coupling moves r²SCAN's. The code is our DFT code, but for the crystal, the spin–orbit shifts and the glass's ε∞, which are VASP's.", "check_against_measurements": {"summary": "This method failed its check, against 20 barriers for holes by photoemission on MoS₂ and WS₂ of one or more layers. A change of insulator was 1.31 eV off (root mean square), where 0.5 was allowed and predicting no change gives 1.28. The values were 1.0 eV off, and the worst, one each of TiO₂ and ZnO, 2.5 eV. Three changes of channel on silica were 0.95 eV off, against 0.57. Six conduction edges by internal photoemission were from 0.4 eV too low to 1.4 eV too high. These figures are from before hydrogen was tethered to the anions in the melt. The channel's gap, which the barrier for electrons subtracts, is unchecked, as are the density, the permittivity and the bonds.", "properties": {}}, "caveats": ["The barriers rest on the dipoles of the film's faces, which the potential and the assumed amount of hydrogen set, and the standard errors leave that out. The potential feels no long-range field, and nothing keeps a film unpolarised. So a stack's barriers are for the film's middle, between faces whose own can differ by 2 eV. An insulator that is grown on a sheet may meet it quite differently, and its screening of the sheet's gap isn't included.", "A stack has a gap if r²SCAN gives it over 0.3 eV at its one k-point. The others are averaged in, and the mean is unsound if they are the majority.", "By our own rule, a cell is partly crystallised if its cations' strongest Bragg peak is over half a perfect crystal's. Glassy ones have 0.15 to 0.4 of it, and some lie between.", "The hybrid's gaps of these glasses can miss those of real films by about 2 eV either way. Silica's is 9.9 eV against a measured 8.9 (Afanas'ev and Stesmans, 2000).", "The quick quench leaves defects in some films, such as molecules of water, or silicon with under four anions."], "this_stack": {"electron_barrier_ev": 1.341, "hole_barrier_ev": 3.92, "r2scan_gap_at_one_k_point_ev": 2.119}, "mean_of_all_stacks": {"electron_barrier_ev": 1.578, "hole_barrier_ev": 3.681, "percent_with_a_gap": 100.0}, "partly_crystallised": false, "strongest_bragg_peak_of_the_cations": 0.195, "closest_pair_across_without_hydrogen": {"atoms": "S–O", "angstrom": 2.99}, "hydrogens_on_no_anion": 0, "oxygens_with_two_or_more_hydrogens": 1, "quench_ps": 14.4, "structure_from_learned_potential": {"lattice_angstrom": [[11.0, 0.0, 0.0], [-5.5, 9.526, 0.0], [0.0, 0.0, 26.747]], "sites_fractional": [["Mo", 0.1599, 0.6514, 0.0594], ["S", 0.8262, 0.3182, 0.0009], ["S", 0.8261, 0.3182, 0.1172], ["Mo", 0.3257, 0.9845, 0.0598], ["S", 0.9934, 0.6522, 0.0012], ["S", 0.9927, 0.6515, 0.1174], ["Mo", 0.16, 0.1498, 0.0599], ["S", 0.8276, 0.8185, 0.0008], ["S", 0.826, 0.8179, 0.1173], ["Mo", 0.3264, 0.4838, 0.059], ["S", 0.994, 0.1513, 0.0013], ["S", 0.9939, 0.1524, 0.1167], ["Mo", 0.4923, 0.8181, 0.0591], ["S", 0.1601, 0.4849, 0.0009], ["S", 0.1609, 0.4846, 0.1169], ["Mo", 0.4921, 0.3174, 0.059], ["S", 0.16, 0.9844, 0.0016], ["S", 0.1593, 0.9837, 0.1181], ["Mo", 0.6601, 0.6516, 0.0587], ["S", 0.3237, 0.3147, 0.0017], ["S", 0.3268, 0.3182, 0.1177], ["Mo", 0.8263, 0.9841, 0.059], ["S", 0.4932, 0.6521, 0.0011], ["S", 0.4935, 0.6518, 0.1171], ["Mo", 0.6588, 0.1512, 0.059], ["S", 0.326, 0.8189, 0.0016], ["S", 0.3263, 0.818, 0.1178], ["Mo", 0.826, 0.485, 0.0591], ["S", 0.4914, 0.1502, 0.0011], ["S", 0.4931, 0.1522, 0.1175], ["Mo", 0.9934, 0.8185, 0.0594], ["S", 0.6593, 0.4845, 0.0007], ["S", 0.6586, 0.485, 0.1166], ["Mo", 0.9934, 0.3186, 0.059], ["S", 0.6594, 0.9846, 0.0009], ["S", 0.6588, 0.9847, 0.1166], ["B", 0.1465, 0.8965, 0.6394], ["O", 0.8829, 0.4429, 0.3026], ["Ga", 0.4314, 0.9938, 0.467], ["O", 0.0239, 0.251, 0.3494], ["O", 0.8379, 0.846, 0.5811], ["B", 0.3606, 0.4794, 0.7796], ["O", 0.5518, 0.6631, 0.6822], ["O", 0.9669, 0.464, 0.4031], ["O", 0.2486, 0.0948, 0.4941], ["Ga", 0.7898, 0.7333, 0.8276], ["O", 0.5943, 0.2325, 0.8751], ["B", 0.4742, 0.48, 0.4892], ["O", 0.9393, 0.0042, 0.3614], ["B", 0.7862, 0.1385, 0.5343], ["O", 0.0644, 0.5031, 0.2183], ["O", 0.822, 0.6086, 0.6847], ["O", 0.3017, 0.6762, 0.6753], ["B", 0.9623, 0.203, 0.7824], ["Ga", 0.5678, 0.3695, 0.5697], ["Ga", 0.0086, 0.419, 0.3436], ["B", 0.1303, 0.5568, 0.5737], ["O", 0.0441, 0.75, 0.2553], ["Ga", 0.818, 0.0552, 0.6851], ["O", 0.3699, 0.2852, 0.5682], ["Ga", 0.2299, 0.5687, 0.2502], ["B", 0.6578, 0.9244, 0.5858], ["O", 0.744, 0.4287, 0.3739], ["Ga", 0.3371, 0.0919, 0.5537], ["O", 0.5628, 0.4147, 0.7277], ["O", 0.5167, 0.175, 0.5889], ["B", 0.9195, 0.1105, 0.3459], ["O", 0.3271, 0.9953, 0.4071], ["B", 0.7555, 0.4188, 0.3236], ["O", 0.3622, 0.5211, 0.2328], ["O", 0.3, 0.7653, 0.2541], ["O", 0.9384, 0.9492, 0.2519], ["O", 0.7681, 0.7215, 0.4005], ["O", 0.3392, 0.4145, 0.5024], ["O", 0.0863, 0.2786, 0.8057], ["B", 0.9074, 0.3702, 0.6726], ["O", 0.301, 0.4408, 0.7328], ["O", 0.7331, 0.0012, 0.5461], ["B", 0.2777, 0.1681, 0.2912], ["O", 0.9003, 0.9073, 0.8021], ["Ga", 0.4456, 0.0829, 0.6471], ["O", 0.5357, 0.0096, 0.2268], ["O", 0.3957, 0.9563, 0.3252], ["O", 0.5256, 0.187, 0.4836], ["O", 0.6043, 0.8685, 0.3541], ["O", 0.3321, 0.4236, 0.3897], ["O", 0.5446, 0.0164, 0.3995], ["O", 0.4597, 0.45, 0.8006], ["B", 0.3372, 0.7843, 0.8826], ["Ga", 0.0378, 0.2489, 0.6077], ["O", 0.2051, 0.6772, 0.8903], ["O", 0.6655, 0.4874, 0.6191], ["O", 0.5265, 0.5412, 0.4422], ["O", 0.3247, 0.5529, 0.8106], ["Ga", 0.9469, 0.5594, 0.2398], ["O", 0.5886, 0.505, 0.5174], ["O", 0.9589, 0.0579, 0.6322], ["O", 0.8196, 0.0589, 0.2153], ["Ga", 0.224, 0.3439, 0.3361], ["O", 0.8185, 0.8817, 0.7155], ["B", 0.469, 0.5104, 0.3932], ["O", 0.7776, 0.6831, 0.3128], ["O", 0.6876, 0.0601, 0.7304], ["B", 0.8904, 0.9543, 0.7576], ["Ga", 0.1692, 0.0081, 0.3835], ["O", 0.7948, 0.0852, 0.3253], ["O", 0.4376, 0.4608, 0.9118], ["O", 0.2677, 0.6349, 0.5665], ["Ga", 0.8734, 0.4058, 0.5702], ["O", 0.6553, 0.9669, 0.8653], ["Ga", 0.1665, 0.4906, 0.6788], ["O", 0.5077, 0.1895, 0.7013], ["B", 0.4203, 0.9863, 0.3728], ["Ga", 0.8515, 0.9079, 0.4222], ["Ga", 0.9488, 0.8214, 0.2926], ["Ga", 0.3856, 0.7876, 0.5321], ["B", 0.8849, 0.8611, 0.5328], ["O", 0.7138, 0.3573, 0.5331], ["O", 0.8866, 0.2429, 0.5631], ["O", 0.6426, 0.3861, 0.2939], ["O", 0.371, 0.9171, 0.8715], ["B", 0.6501, 0.4493, 0.248], ["B", 0.4696, 0.2864, 0.7097], ["O", 0.1845, 0.3332, 0.663], ["Ga", 0.5061, 0.7771, 0.6521], ["Ga", 0.445, 0.5668, 0.8608], ["O", 0.5604, 0.5671, 0.3543], ["B", 0.5854, 0.8279, 0.8703], ["O", 0.6933, 0.6187, 0.7739], ["O", 0.166, 0.7936, 0.6623], ["O", 0.7694, 0.512, 0.2204], ["B", 0.719, 0.1464, 0.769], ["O", 0.7292, 0.1704, 0.4948], ["O", 0.6811, 0.9526, 0.6363], ["O", 0.8726, 0.6769, 0.8717], ["O", 0.0871, 0.4531, 0.6114], ["O", 0.0979, 0.8682, 0.3375], ["B", 0.2772, 0.3375, 0.6979], ["O", 0.852, 0.2244, 0.7898], ["B", 0.824, 0.9616, 0.2461], ["B", 0.852, 0.4783, 0.41], ["O", 0.1844, 0.4895, 0.3153], ["O", 0.0535, 0.9807, 0.4396], ["B", 0.9429, 0.9323, 0.6157], ["B", 0.6552, 0.2386, 0.5022], ["Ga", 0.7275, 0.6135, 0.4634], ["B", 0.5929, 0.4661, 0.7774], ["O", 0.2591, 0.0167, 0.6215], ["B", 0.4038, 0.4294, 0.2448], ["O", 0.6301, 0.7349, 0.8575], ["Ga", 0.5506, 0.0531, 0.8632], ["O", 0.9514, 0.1007, 0.7479], ["O", 0.6145, 0.1603, 0.796], ["O", 0.3417, 0.9338, 0.5321], ["O", 0.7284, 0.9736, 0.4299], ["O", 0.8282, 0.414, 0.6414], ["B", 0.6951, 0.9416, 0.3169], ["O", 0.0146, 0.8722, 0.6355], ["B", 0.2877, 0.7921, 0.6658], ["O", 0.8069, 0.7963, 0.491], ["O", 0.0252, 0.957, 0.5284], ["B", 0.7695, 0.5083, 0.6503], ["O", 0.0009, 0.456, 0.7068], ["O", 0.3074, 0.3087, 0.2751], ["O", 0.8941, 0.2416, 0.6608], ["Ga", 0.2307, 0.8813, 0.2853], ["B", 0.626, 0.9498, 0.3973], ["B", 0.1121, 0.0125, 0.4878], ["O", 0.2779, 0.069, 0.2638], ["O", 0.8354, 0.5365, 0.4522], ["B", 0.6235, 0.2754, 0.8264], ["O", 0.4205, 0.9045, 0.6584], ["B", 0.7037, 0.6598, 0.3549], ["O", 0.0249, 0.5655, 0.5504], ["O", 0.1469, 0.2672, 0.5539], ["O", 0.529, 0.4438, 0.2303], ["O", 0.7006, 0.8819, 0.2736], ["O", 0.6483, 0.3999, 0.81], ["Ga", 0.7115, 0.679, 0.7062], ["O", 0.2356, 0.1647, 0.3411], ["O", 0.528, 0.8054, 0.5794], ["O", 0.4438, 0.7472, 0.8868], ["B", 0.2817, 0.3219, 0.5426], ["O", 0.441, 0.831, 0.469], ["O", 0.3339, 0.2544, 0.6969], ["H", 0.9047, 0.1141, 0.1965], ["H", 0.4002, 0.8298, 0.2478], ["H", 0.5342, 0.0653, 0.2542], ["H", 0.6338, 0.037, 0.222], ["H", 0.1342, 0.7038, 0.8867], ["H", 0.0956, 0.3589, 0.8235], ["H", 0.444, 0.3814, 0.8998], ["H", 0.8203, 0.5759, 0.8738]]}, "structure_after_r2scan": {"lattice_angstrom": [[11.0, 0.0, 0.0], [-5.5, 9.526, 0.0], [0.0, 0.0, 26.747]], "sites_fractional": [["Mo", 0.1618, 0.6213, 0.0567], ["S", 0.8289, 0.2886, 0.9977], ["S", 0.8288, 0.2887, 0.1147], ["Mo", 0.3287, 0.955, 0.0565], ["S", 0.9956, 0.6221, 0.9981], ["S", 0.9944, 0.6214, 0.1148], ["Mo", 0.1629, 0.1214, 0.0561], ["S", 0.8293, 0.789, 0.9978], ["S", 0.8282, 0.7884, 0.1149], ["Mo", 0.329, 0.455, 0.0557], ["S", 0.9958, 0.1219, 0.9978], ["S", 0.9968, 0.1225, 0.1139], ["Mo", 0.4951, 0.7881, 0.0564], ["S", 0.1622, 0.456, 0.9977], ["S", 0.1634, 0.4547, 0.1144], ["Mo", 0.4956, 0.2883, 0.0554], ["S", 0.1622, 0.9543, 0.9979], ["S", 0.1623, 0.9552, 0.115], ["Mo", 0.6624, 0.6221, 0.056], ["S", 0.3282, 0.2874, 0.9977], ["S", 0.3298, 0.2888, 0.1143], ["Mo", 0.8286, 0.9549, 0.0562], ["S", 0.4961, 0.623, 0.9979], ["S", 0.4955, 0.6211, 0.1145], ["Mo", 0.6621, 0.1218, 0.0561], ["S", 0.3284, 0.7881, 0.9986], ["S", 0.3285, 0.788, 0.1152], ["Mo", 0.8282, 0.4549, 0.0561], ["S", 0.4952, 0.1202, 0.9974], ["S", 0.4959, 0.1229, 0.1144], ["Mo", 0.9953, 0.7887, 0.0565], ["S", 0.6626, 0.4559, 0.9971], ["S", 0.6607, 0.4542, 0.1137], ["Mo", 0.9959, 0.2892, 0.0561], ["S", 0.6615, 0.9543, 0.9978], ["S", 0.6612, 0.9545, 0.1142], ["B", 0.1434, 0.9014, 0.64], ["O", 0.8905, 0.4499, 0.3027], ["Ga", 0.4342, 0.0001, 0.4676], ["O", 0.0281, 0.2559, 0.3492], ["O", 0.8348, 0.8492, 0.5811], ["B", 0.361, 0.4997, 0.7756], ["O", 0.551, 0.6704, 0.6834], ["O", 0.971, 0.4677, 0.4034], ["O", 0.2452, 0.0993, 0.496], ["Ga", 0.7792, 0.7403, 0.8312], ["O", 0.6216, 0.2556, 0.8789], ["B", 0.4786, 0.4864, 0.4897], ["O", 0.9429, 0.0093, 0.3614], ["B", 0.7857, 0.144, 0.5359], ["O", 0.0734, 0.5068, 0.2189], ["O", 0.8199, 0.6166, 0.6866], ["O", 0.2976, 0.6808, 0.6763], ["B", 0.9588, 0.2139, 0.7843], ["Ga", 0.5678, 0.3753, 0.571], ["Ga", 0.0152, 0.4252, 0.3436], ["B", 0.1304, 0.5638, 0.5761], ["O", 0.0509, 0.7528, 0.2554], ["Ga", 0.8125, 0.0628, 0.6879], ["O", 0.3702, 0.2922, 0.569], ["Ga", 0.239, 0.5753, 0.2507], ["B", 0.6561, 0.9303, 0.5882], ["O", 0.7495, 0.4353, 0.3736], ["Ga", 0.3366, 0.0975, 0.5545], ["O", 0.5608, 0.4218, 0.7301], ["O", 0.5147, 0.1804, 0.59], ["B", 0.9234, 0.1158, 0.3456], ["O", 0.3297, 0.0021, 0.4084], ["B", 0.7629, 0.4247, 0.3232], ["O", 0.3707, 0.5265, 0.2344], ["O", 0.3081, 0.7708, 0.2559], ["O", 0.9437, 0.9507, 0.2523], ["O", 0.7733, 0.7248, 0.4003], ["O", 0.3435, 0.4236, 0.5029], ["O", 0.0845, 0.2926, 0.8063], ["B", 0.9053, 0.3759, 0.6747], ["O", 0.2986, 0.4512, 0.729], ["O", 0.7319, 0.0069, 0.5485], ["B", 0.2821, 0.1716, 0.2916], ["O", 0.8888, 0.9149, 0.8053], ["Ga", 0.4435, 0.0885, 0.6483], ["O", 0.5443, 0.0091, 0.2278], ["O", 0.3978, 0.961, 0.3267], ["O", 0.526, 0.1939, 0.4853], ["O", 0.6071, 0.8761, 0.354], ["O", 0.3359, 0.427, 0.3898], ["O", 0.5469, 0.0216, 0.401], ["O", 0.4492, 0.4619, 0.7998], ["B", 0.334, 0.8083, 0.882], ["Ga", 0.0372, 0.2526, 0.6083], ["O", 0.1992, 0.7035, 0.8835], ["O", 0.6611, 0.491, 0.6216], ["O", 0.531, 0.5452, 0.4423], ["O", 0.3297, 0.5845, 0.8016], ["Ga", 0.9546, 0.5634, 0.2381], ["O", 0.592, 0.5101, 0.5181], ["O", 0.9543, 0.0623, 0.632], ["O", 0.8242, 0.0571, 0.2139], ["Ga", 0.2283, 0.3478, 0.3357], ["O", 0.8149, 0.891, 0.7177], ["B", 0.4725, 0.5136, 0.3933], ["O", 0.7823, 0.6839, 0.3129], ["O", 0.6828, 0.0691, 0.7331], ["B", 0.8834, 0.9628, 0.7606], ["Ga", 0.17, 0.011, 0.3835], ["O", 0.7989, 0.0902, 0.3249], ["O", 0.348, 0.4492, 0.9052], ["O", 0.2678, 0.6445, 0.5693], ["Ga", 0.8738, 0.4112, 0.5728], ["O", 0.6562, 0.9758, 0.8676], ["Ga", 0.1657, 0.4934, 0.6814], ["O", 0.5101, 0.2, 0.701], ["B", 0.4222, 0.9917, 0.3741], ["Ga", 0.8536, 0.9117, 0.421], ["Ga", 0.9532, 0.8218, 0.2922], ["Ga", 0.3858, 0.7941, 0.5334], ["B", 0.8804, 0.8704, 0.5325], ["O", 0.7146, 0.362, 0.5356], ["O", 0.8879, 0.2489, 0.5641], ["O", 0.6496, 0.3897, 0.2934], ["O", 0.3792, 0.9462, 0.877], ["B", 0.6574, 0.4537, 0.2474], ["B", 0.4699, 0.2946, 0.7109], ["O", 0.1751, 0.3289, 0.6636], ["Ga", 0.5019, 0.7822, 0.6538], ["Ga", 0.4218, 0.5812, 0.859], ["O", 0.5646, 0.57, 0.3545], ["B", 0.5791, 0.8367, 0.8716], ["O", 0.6875, 0.6276, 0.7762], ["O", 0.1617, 0.7982, 0.6633], ["O", 0.7772, 0.5187, 0.2203], ["B", 0.7139, 0.1571, 0.7715], ["O", 0.7278, 0.1746, 0.4964], ["O", 0.6781, 0.9589, 0.6386], ["O", 0.8719, 0.6918, 0.8736], ["O", 0.0872, 0.4591, 0.6135], ["O", 0.1007, 0.8703, 0.3382], ["B", 0.2732, 0.34, 0.6971], ["O", 0.8481, 0.2343, 0.7922], ["B", 0.8291, 0.9626, 0.246], ["B", 0.8562, 0.4819, 0.4102], ["O", 0.1912, 0.4949, 0.3158], ["O", 0.0542, 0.9848, 0.4398], ["B", 0.9394, 0.9375, 0.6156], ["B", 0.6554, 0.2448, 0.504], ["Ga", 0.7313, 0.6177, 0.4629], ["B", 0.5846, 0.4748, 0.78], ["O", 0.2569, 0.0212, 0.6221], ["B", 0.411, 0.4332, 0.2452], ["O", 0.6171, 0.7373, 0.8606], ["Ga", 0.5627, 0.0728, 0.8712], ["O", 0.9467, 0.1097, 0.7505], ["O", 0.6128, 0.1763, 0.7977], ["O", 0.3433, 0.9407, 0.5327], ["O", 0.7312, 0.9776, 0.4299], ["O", 0.8283, 0.4227, 0.6435], ["B", 0.6989, 0.947, 0.3166], ["O", 0.0121, 0.8784, 0.6354], ["B", 0.2836, 0.7967, 0.6668], ["O", 0.808, 0.7998, 0.4906], ["O", 0.0164, 0.9794, 0.528], ["B", 0.7673, 0.5155, 0.6524], ["O", 0.0002, 0.4596, 0.7089], ["O", 0.3131, 0.3121, 0.2754], ["O", 0.8882, 0.2465, 0.6621], ["Ga", 0.2356, 0.8854, 0.2854], ["B", 0.6292, 0.956, 0.3973], ["B", 0.1085, 0.0225, 0.4883], ["O", 0.2821, 0.072, 0.2644], ["O", 0.8366, 0.5372, 0.4529], ["B", 0.6275, 0.2906, 0.8296], ["O", 0.4164, 0.9096, 0.6598], ["B", 0.7084, 0.6615, 0.3547], ["O", 0.0243, 0.5713, 0.5527], ["O", 0.1502, 0.2815, 0.5547], ["O", 0.5347, 0.4455, 0.2302], ["O", 0.7067, 0.885, 0.2744], ["O", 0.6335, 0.4092, 0.8149], ["Ga", 0.7103, 0.6879, 0.7088], ["O", 0.2384, 0.1682, 0.3414], ["O", 0.527, 0.8111, 0.5815], ["O", 0.4342, 0.7614, 0.8846], ["B", 0.2842, 0.3314, 0.5433], ["O", 0.4439, 0.8369, 0.4707], ["O", 0.3328, 0.2597, 0.6979], ["H", 0.9077, 0.1072, 0.1936], ["H", 0.4084, 0.8363, 0.2495], ["H", 0.5489, 0.0818, 0.2492], ["H", 0.6408, 0.0366, 0.2196], ["H", 0.1301, 0.7332, 0.8819], ["H", 0.0894, 0.3678, 0.8265], ["H", 0.3429, 0.3641, 0.8933], ["H", 0.819, 0.5938, 0.8825]]}, "definitions": "The barrier for holes is the channel's valence edge less the insulator's, and that for electrons is the insulator's conduction edge less the channel's. By our own rule, the glass's valence edge passes over one filled level for every 20 anions, which in oxides usually puts it 0.2 to 0.7 eV under the highest, and with nitrogen can put it further. Its conduction edge passes over up to as many empty levels that are spread over fewer than ten atoms.", "run_times": ["r²SCAN and HSE06 on the channel in our DFT code, 2 runs (3 to 12 atoms): 8 to 30 s each on 16 vCPUs (AMD EPYC, Intel Xeon).", "melt, quench and vibrations of the glass with PET-MAD, 6 runs (125 atoms): 2,158 to 3,386 s each on 4 vCPUs (AMD EPYC).", "r²SCAN relaxation of the glass in our DFT code, 6 runs (125 atoms): 205 to 811 s each on 16 vCPUs (AMD EPYC, Intel Xeon).", "levels of the glass in our DFT code, once with HSE06 and twice with dielectric-dependent PBE0, 6 runs (125 atoms): 286 to 542 s each on 16 vCPUs (AMD EPYC).", "melt and quench of the film with PET-MAD, 16 runs (157 atoms): 2,192 to 3,874 s each on 4 vCPUs (AMD EPYC).", "relaxation of the sheet on the film with PET-MAD and D3, 16 runs (193 atoms): 557 to 1,065 s each on 4 vCPUs (AMD EPYC).", "r²SCAN+rVV10 relaxation of the stack in our DFT code, 16 runs (193 atoms): 68 to 177 s each on 16 vCPUs (AMD EPYC, Intel Xeon)."]}